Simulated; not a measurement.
{"formula": "Na3Pa2TaN6", "space_group": "C2/m", "property": "refractive index and optical absorption", "method": {"name": "r²SCAN by independent particles, moved to HSE06's gap, without excitons, local fields, phonons or spin–orbit coupling", "program": "dft", "known_error": "In our tests on 54 crystals with direct gaps over 1.2 eV, it missed the refractive index measured below the gap by 3% on average, while Abbe numbers were about a quarter too high, and absorption near the edge was often only half the measured."}, "notes": ["If p, d or f levels of Pa form a band edge, spin–orbit coupling mixes them, which can brighten a weak or forbidden transition, though not one that parity forbids, and can shrink the spread between polarisations. r²SCAN misplaces the f levels of Pa, so the transitions from or to them are unreliable.", "The onsets share the error of HSE06's gap. In our three tests on gaps that end in an empty f level, HSE06 without spin–orbit coupling lay 0 to 1.1 eV above the measured optical gap.", "The remaining notes are on the crystal's structure and ground state.", "Few compounds of Pa have been made, so a missing competing phase is likelier than usual.", "The gap in r²SCAN is typically 20 to 30% too narrow, by our tests.", "With spin–orbit coupling a gap in r²SCAN is usually too narrow, so it needn't be nearer the real one than the gap without."], "caution": "Some of these results are doubtful; see the notes after them.", "structure": {"cell": {"a": 5.909, "b": 10.252, "c": 5.976, "beta": 108.9}, "sites": [["Na", "2a", 0, 0, 0], ["Na", "4g", 0, 0.3435, 0], ["Pa", "4h", 0, 0.1669, 0.5], ["Ta", "2d", 0, 0.5, 0.5], ["N", "4i", 0.2461, 0, 0.6875], ["N", "8j", 0.2191, 0.3428, 0.6885]], "relaxed_in": "r²SCAN", "starting_structure": "a calculated one from the Alexandria database"}, "values": {"refractive_index_at_long_wavelengths": 2.54, "electronic_permittivity": 6.44, "refractive_index_at_589_nm": 2.71, "refractive_index_at_589_nm_by_polarisation": {"perpendicular to the ab plane": 2.28, "along a": 2.9, "along b": 2.91}, "birefringence_at_long_wavelengths": 0.513, "birefringence_at_589_nm": 0.624, "abbe_number": 10, "onset_of_direct_absorption_at_1_per_μm_eV": 3.07, "onset_above_band_gap_eV": 0.44, "onset_of_direct_absorption_at_10_per_μm_eV": 3.38, "direct_absorption_at_589_nm_per_μm": 0, "efficiency_of_an_ideal_solar_cell_0.5_μm_thick_by_direct_absorption_percent": 3.4}, "ground_state": {"method": "r²SCAN", "program": "dft", "energy_above_hull_meV_per_atom": 31, "magnetic_order": "none"}, "notes_on_the_results": {"notes": ["Every transition is moved up by 0.85 eV, which makes the least direct gap 2.75 eV, as in HSE06. The band gap in HSE06 is 2.64 eV, and without phonons nothing is absorbed between the two.", "The transition across r²SCAN's least direct gap, at Γ, is forbidden or nearly so: its Kane energy 2|p|²/m is under 0.01 eV. The first transition at that point whose mean Kane energy is 1 eV or more lies 1.49 eV higher.", "Direct absorption that is under 1 per μm, but can still matter in a thick piece, begins at the least direct gap of 2.75 eV.", "Some polarisation reaches 1 per μm at 3.04 eV, and at 3.18 eV all of them do, a spread of 0.14 eV. The first polarisation lies at 38° from c and the last at 12° from a, 83° apart.", "Up to 10 eV, the mean ε₂, smoothed by 0.1 eV, has peaks of 9.2 at 4.4 eV, 7.7 at 5.1 eV and 7.5 at 5.6 eV.", "Sunlight (AM1.5G) offers 4.6 mA/cm² above the band gap of 2.64 eV, of which a film 500 nm thick on a mirror, with no reflection at its front, absorbs 1.6 by direct transitions. With only the radiative loss of a perfect absorber with that gap, a film's efficiency would be 3.4%.", "Spin–orbit coupling, which is left out, narrows the least direct gap by 0.08 eV, and may move the onsets by as much. The Abbe number would be lower, with the edge so near to blue light."]}, "run_times": {"this_property": ["HSE06 single point with band energies (12 atoms, 4×4×4 k-mesh, bands at 1 k-point): 51 s on 16 vCPUs (Intel Xeon).", "r²SCAN single point with independent-particle optics (12 atoms, 96 k-points, 48-point k-mesh for the optics, 114 bands, k·p interpolation between the k-points): 78 s on 4 vCPUs (Intel Xeon).", "r²SCAN single point with independent-particle optics (12 atoms, 96 k-points, 1 k-point for the optics, 47 empty bands): 24 s on 4 vCPUs (Intel Xeon).", "Together these used 20 vCPU-minutes."]}}